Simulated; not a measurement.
{"formula": "NaTl3Pa2Te6", "space_group": "C2/m", "property": "effective masses", "method": {"name": "r²SCAN+rVV10 without spin–orbit coupling or phonons, as the bare bands' conductivity masses, averaged over each edge's carriers at 300 K", "program": "The DFT code and BoltzTraP2 26.3.1"}, "notes": ["A carrier's mass is the harmonic mean over directions.", "The distance to the next band is the least at one k-point, among the states within 0.1 eV of the edge.", "The masses are averaged over magnetic domains.", "The moments are held in their order, which a real crystal may have lost at 300 K. Another order, even of nearly the same energy, can halve or double a heavy mass.", "Values are capped at 50 mₑ. A heavier mass is only rough, and the interpolation's noise can make it far too light.", "In reality an actinide's 5f bands are much changed by spin–orbit coupling and by correlation, which are left out, so the figures for any edge that is made of them are only a rough guide.", "The remaining notes are on the crystal's structure and ground state.", "Few compounds of Pa have been made, so a missing competing phase is likelier than usual.", "A partly filled 5f shell has several states in r²SCAN, and a calculation can end in one that is up to 0.1 eV per atom above the lowest, with another gap and another ranking of the magnetic orders.", "With moments on an open 5f shell, the gap in r²SCAN+rVV10 was typically one to two thirds of HSE06's in our tests, both without spin–orbit coupling, which may narrow them.", "With spin–orbit coupling a gap in r²SCAN+rVV10 is usually too narrow, so it needn't be nearer the real one than the gap without.", "r²SCAN+rVV10 can choose the wrong magnetic order, or give one to a crystal that really has none."], "caution": "Some of these results are doubtful; see the notes after them.", "values": {"electron_mass_mₑ": 3.2, "electron_masses_by_direction_mₑ": {"along c": 2.3, "along b": 2.6, "normal to the bc plane": 8.7}, "electron_density_of_states_mass_mₑ": 2.6, "effective_density_of_conduction_states_at_300_K_per_cm3": 1.1e+20, "distance_to_the_next_conduction_band_of_its_spin_eV": 0.07, "hole_mass_mₑ": "over 50", "hole_masses_by_direction_mₑ": {"at 26° from [101]": "over 50", "along b": "over 50", "at 16° from [10−1]": "over 50"}, "hole_density_of_states_mass_mₑ": 19, "effective_density_of_valence_states_at_300_K_per_cm3": 2.1e+21, "distance_to_the_next_valence_band_of_its_spin_eV": 0.03}, "structure": {"cell": {"a": 20.767, "b": 4.505, "c": 9.571, "beta": 108.67}, "sites": [["Na", "2a", 0, 0, 0], ["Tl", "2c", 0, 0, 0.5], ["Tl", "4i", 0.3447, 0, 0.1754], ["Pa", "4i", 0.3368, 0, 0.6805], ["Te", "4i", 0.17, 0, 0.1032], ["Te", "4i", 0.1749, 0, 0.5572], ["Te", "4i", 0.4856, 0, 0.7544]], "relaxed_in": "r²SCAN+rVV10", "starting_structure": "a calculated one from the Alexandria database"}, "ground_state": {"method": "r²SCAN+rVV10", "program": "dft", "energy_above_hull_meV_per_atom": 38, "magnetic_order": "antiferromagnetic"}, "notes_on_the_results": {"notes": ["Holes: 160 mₑ at 26° from [101], 180 along b and 820 at 16° from [10−1], with a harmonic mean of 230. Their density-of-states mass, with all bands and valleys, is 19.0 mₑ. At the edge's own wavevector, the next band of its spin lies 0.05 eV lower. Among the states within 0.1 eV of the edge, that vertical distance falls to about 0.03 eV.", "HSE06 puts a band edge in another valley, so the masses may differ from these.", "The gap of these bands, 0.61 eV, is well under HSE06's, 1.31, so their edges may be other states than the real ones, or have other shapes.", "The magnetic cell is twice as large as the crystal's primitive cell. That folds the bands, so the next band can be the same one, brought from another wavevector.", "The remaining notes are on the crystal's structure and ground state.", "The ground state's moments on protactinium are the spins alone, without the orbital moments that spin–orbit coupling brings. The real moments on protactinium, and their order, may be quite different, or they may vanish.", "The ground state's band edges weren't searched for again with spin–orbit coupling, so its gap with that may be too wide."], "on_the_method": {"known_error": "We have no test on magnets or on bands as narrow as its electrons' and holes', whose masses depend strongly on the functional, and whose real carriers often hop as small polarons."}}, "run_times": {"this_property": ["r²SCAN+rVV10 single point with band energies, 5 runs (24 atoms, 48 k-points, spin-polarised): from 94 s (bands at 1 k-point) to 8.9 min (bands at 320 k-points) on 16 vCPUs (Intel Xeon), summing to 27 min.", "BoltzTraP2, band interpolation and Boltzmann transport (24 atoms, 20 bands, 273 irreducible k-points): 5 s on 4 vCPUs (Intel Xeon).", "Together these used 7.3 vCPU-hours."]}}